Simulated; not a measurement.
{"material": "amorphous Ge₄₄Te₅₆", "family": "infrared chalcogenide glasses", "design": {"base": "Ge", "second": "Te", "second_percent": 56, "third": null, "third_percent": 0, "fourth": null, "fourth_percent": 0}, "nominal_atomic_percent": {"Ge": 44.0, "Te": 56.0}, "method": "One cell of this glass, which learned potentials quenched from the melt and DFT then relaxed. One cell's values scatter about the glass's. The melts were cooled under a load, which was chosen to bring six trial glasses near their measured densities. So fast a quench leaves more disorder than a real glass has, and the composition may really crystallise or unmix. VASP then calculated the cells in r²SCAN+rVV10 at one k-point, without spin. A cell counts as relaxed if no force is over 0.15 eV/Å. A learned potential proposes how the ions follow a strain or a field, and directions in which it slides are pinned. That can leave one cell's modulus a fifth too high. The moduli are Voigt's averages, an upper bound. Neighbours are counted within 0.4 Å of the sum of their covalent radii but not across four-membered rings, and their means are over the atoms. The mean bond length averages each kind of bond's median. The formation energy is from the elements' crystals and molecules, whose runs had their own cutoff and k-meshes, with no correction. The electrons' responses are plain r²SCAN's. The spectrum is of independent electrons on a finer mesh, with the empty bands raised by HSE06's shift. Tauc's line is fitted where α is 100,000 to 400,000 per cm. The index is at 1550 nm, from that spectrum alone. The index leaves out the defects' absorption, below the Tauc gap or under 0.25 eV in r²SCAN. A nearly gapless cell's index can be a fifth from the others'.", "check_against_measurements": {"summary": "Against measurements on chalcogenide films and glasses, this method's mean error, and its root-mean-square error in a change, were: density 3% low and 4% (32 cases, and 1 with no value); Young's modulus 14% low and 20% (32 cases); index 7% high and 11% (18 cases); dielectric constant κ 4% high and 24% (8 cases, and 2 with no value); Tauc gap 22% low and 29% (27 cases). Over amorphous materials of all sorts, they were 1% high and 2% for 50 bond lengths, and 1% high and 13% for 53 coordination numbers. Between like materials the Tauc gap did no better than predicting no change. There were too few cases to judge dielectric constant κ. No formation energy or thermal conductivity was compared.", "properties": {"density": {"bar": "met", "least_change_taken_as_resolved": "10%"}, "Young's modulus": {"bar": "missed, with an error in a change of 20%, against a bar of 13% and 44% for predicting no change", "least_change_taken_as_resolved": "22%"}, "refractive index": {"bar": "missed, with an error in a change of 11%, against a bar of 3.5% and 22% for predicting no change", "least_change_taken_as_resolved": "13%"}, "mean bond length": {"bar": "missed, with an error in a change of 2.7% among films, against a bar of 2% and 22% for predicting no change", "least_change_taken_as_resolved": "4%"}, "mean coordination number": {"bar": "missed, with an error in a change of 13% (15% among films), against a bar of 10% and 69% for predicting no change", "least_change_taken_as_resolved": "17%"}}, "failed": {"Tauc gap, between like materials": "an error in a change of 29%, against a bar of 9% and 24% for predicting no change"}}, "atoms_in_the_cell": {"Ge": 44, "Te": 56}, "density_g_per_cm3": 5.479, "youngs_modulus_gpa": 27.629, "mean_coordination": 2.9, "mean_bond_length_angstrom": 2.687, "formation_energy_ev_per_atom": 0.044, "refractive_index": 4.584, "tauc_gap_ev": 0.371, "bulk_modulus_gpa": 20.201, "shear_modulus_gpa": 10.86, "hse06_gap_between_levels_at_gamma_ev": 0.374, "failures": ["It gave no response to a field. Its gap in r²SCAN is under 0.25 eV, which is too narrow for a finite field."], "structure_from_the_learned_potential": {"cubic_cell_side_angstrom": 14.535, "positions_angstrom": {"Ge": [[10.074, 10.042, 13.443], [12.034, 1.436, 2.467], [1.586, 8.541, 9.692], [2.499, 12.43, 5.545], [5.169, 11.794, 11.934], [13.71, 11.577, 13.429], [13.789, 4.657, 6.283], [0.088, 3.328, 10.886], [10.155, 5.027, 4.348], [1.508, 9.137, 2.185], [3.214, 13.259, 12.914], [6.972, 6.344, 2.205], [11.9, 1.239, 6.254], [5.424, 12.206, 2.063], [9.874, 11.867, 0.672], [12.216, 8.798, 10.57], [1.664, 10.764, 10.754], [8.09, 13.417, 14.499], [5.254, 9.666, 8.884], [8.802, 13.928, 12.181], [1.201, 0.283, 12.145], [7.447, 2.829, 12.385], [12.067, 1.25, 12.623], [3.499, 2.642, 9.267], [5.037, 1.477, 1.061], [3.122, 5.724, 4.17], [2.714, 3.473, 5.622], [6.709, 4.975, 5.472], [13.771, 6.399, 3.094], [5.51, 14.088, 7.311], [7.143, 2.971, 8.64], [7.807, 7.579, 11.124], [9.198, 13.313, 6.08], [14.217, 5.552, 9.731], [5.804, 11.621, 7.379], [3.686, 7.938, 14.142], [2.876, 5.293, 1.692], [13.793, 12.186, 5.347], [3.43, 0.085, 6.119], [8.849, 9.971, 11.166], [9.852, 7.825, 7.917], [10.31, 12.265, 4.082], [10.501, 7.522, 1.854], [13.921, 3.007, 0.678]], "Te": [[5.46, 7.111, 4.397], [12.294, 3.213, 7.888], [9.198, 7.648, 4.089], [1.173, 6.879, 0.51], [1.345, 5.373, 7.615], [11.819, 13.13, 2.049], [1.764, 1.364, 7.623], [13.798, 8.483, 8.461], [8.801, 7.938, 14.449], [7.334, 3.848, 3.217], [7.322, 0.567, 5.767], [9.23, 1.611, 10.882], [10.452, 6.649, 10.33], [2.466, 2.645, 11.908], [8.565, 10.882, 2.771], [7.175, 0.015, 2.117], [0.121, 3.648, 4.073], [3.267, 12.45, 9.658], [13.891, 0.846, 10.275], [12.266, 6.593, 5.492], [1.049, 12.016, 3.401], [12.555, 9.124, 1.907], [3.998, 1.56, 4.128], [12.585, 8.966, 13.394], [6.353, 4.512, 10.779], [8.224, 10.976, 6.684], [10.159, 1.555, 0.317], [11.811, 10.522, 5.321], [11.485, 5.123, 1.682], [8.888, 3.955, 14.269], [6.581, 11.26, 14.266], [11.21, 13.029, 12.276], [10.217, 1.925, 4.409], [1.439, 7.759, 4.518], [5.454, 0.755, 9.604], [3.369, 13.802, 1.055], [5.04, 5.558, 0.233], [2.055, 2.917, 1.065], [3.264, 8.446, 7.721], [4.569, 10.932, 5.196], [1.538, 6.611, 11.37], [14.163, 0.411, 14.344], [8.871, 5.01, 6.932], [10.574, 10.389, 9.244], [7.5, 12.263, 10.537], [13.815, 11.772, 10.739], [4.998, 4.211, 7.308], [7.116, 7.77, 8.461], [4.943, 9.149, 11.458], [13.859, 0.258, 4.822], [11.001, 13.936, 7.853], [1.979, 10.831, 13.375], [4.187, 9.287, 1.902], [0.799, 11.811, 7.399], [5.679, 0.986, 13.017], [13.1, 4.094, 12.887]]}}, "structure_relaxed_by_dft": {"cubic_cell_side_angstrom": 14.634, "positions_angstrom": {"Ge": [[10.156, 10.196, 13.585], [11.968, 1.439, 2.361], [1.618, 8.669, 9.666], [2.525, 12.518, 5.551], [5.219, 11.999, 11.893], [13.929, 11.662, 13.594], [13.905, 4.555, 6.44], [0.066, 3.441, 11.097], [10.217, 5.139, 4.43], [1.524, 9.101, 2.149], [3.171, 13.39, 13.031], [7.067, 6.287, 2.13], [11.939, 1.134, 6.234], [5.424, 12.229, 2.11], [9.794, 12.288, 0.465], [12.539, 9.136, 10.621], [1.706, 10.872, 10.789], [7.714, 13.824, 14.415], [5.386, 9.634, 8.953], [8.882, 14.086, 12.138], [1.104, 0.233, 12.124], [7.515, 2.946, 12.542], [12.045, 1.387, 12.735], [3.473, 2.639, 9.278], [4.96, 1.427, 1.306], [3.224, 5.679, 4.166], [2.677, 3.54, 5.701], [6.764, 4.938, 5.483], [13.912, 6.216, 3.277], [5.589, 14.141, 7.33], [7.104, 2.99, 8.827], [8.03, 7.587, 11.184], [9.284, 13.276, 6.066], [14.252, 5.724, 9.767], [5.878, 11.67, 7.473], [3.725, 7.861, 14.207], [2.95, 5.218, 1.704], [13.871, 12.197, 5.374], [3.466, 0.073, 6.177], [9.024, 10.006, 11.287], [10.04, 7.921, 8.104], [10.323, 12.267, 3.996], [10.586, 7.57, 1.828], [14.059, 3.022, 0.761]], "Te": [[5.539, 7.069, 4.352], [12.312, 3.081, 7.924], [9.329, 7.779, 4.097], [1.238, 6.838, 0.526], [1.384, 5.255, 7.813], [11.859, 13.192, 2.039], [1.749, 1.274, 7.711], [13.944, 8.511, 8.381], [8.908, 8.018, 14.482], [7.431, 3.817, 3.208], [7.551, 0.574, 5.945], [9.23, 1.743, 10.893], [10.561, 6.737, 10.508], [2.492, 2.59, 11.954], [8.527, 11.06, 2.555], [7.101, 14.551, 2.27], [0.131, 3.563, 4.187], [3.209, 12.697, 9.739], [13.834, 1.032, 10.339], [12.399, 6.544, 5.631], [1.057, 12.067, 3.423], [12.599, 9.253, 1.895], [4.192, 1.702, 4.312], [12.713, 9.106, 13.623], [6.178, 4.481, 10.935], [8.259, 10.956, 6.622], [10.051, 1.596, 0.29], [11.891, 10.518, 5.219], [11.561, 5.152, 1.623], [9.094, 4.152, 14.337], [6.522, 11.434, 14.32], [11.298, 13.294, 12.45], [10.245, 1.909, 4.428], [1.492, 7.67, 4.491], [5.477, 0.778, 9.606], [3.318, 13.837, 1.121], [5.108, 5.497, 0.231], [2.107, 2.825, 1.096], [3.38, 8.483, 7.764], [4.635, 11.059, 5.234], [1.37, 6.832, 11.465], [14.168, 0.496, 14.399], [8.927, 4.996, 6.93], [10.659, 10.464, 9.288], [7.684, 12.255, 10.562], [13.886, 11.805, 10.847], [5.045, 4.301, 7.386], [7.235, 7.757, 8.513], [4.914, 9.32, 11.517], [13.924, 0.17, 4.816], [11.108, 13.897, 7.842], [2.005, 10.882, 13.427], [4.23, 9.253, 1.841], [0.814, 11.851, 7.444], [5.784, 1.013, 13.286], [13.304, 4.296, 13.144]]}}, "run_times": ["melt and quench on a learned NEP in LAMMPS, and an anneal on PET-MAD-S 1.6, 6 runs (100 atoms): 686 to 1,038 s each on 4 vCPUs (Intel Xeon).", "r²SCAN+rVV10 relaxation in VASP, 6 runs (100 atoms): 483 to 2,418 s each on 16 vCPUs (AMD EPYC, Intel Xeon).", "r²SCAN response to a field in VASP, 2 runs (100 atoms): 1,969 to 2,316 s each on 16 vCPUs (AMD EPYC).", "r²SCAN+rVV10 force constants in VASP, 2 runs (100 atoms): 620 to 768 s each on 16 vCPUs (AMD EPYC).", "r²SCAN+rVV10 elastic constants in VASP, 6 runs (100 atoms): 798 to 1,278 s each on 16 vCPUs (AMD EPYC, Intel Xeon).", "HSE06 levels in VASP, 4 runs (100 atoms): 149 to 255 s each on 16 vCPUs (AMD EPYC, Intel Xeon).", "r²SCAN optical spectrum in VASP, 4 runs (100 atoms): 328 to 815 s each on 16 vCPUs (AMD EPYC, Intel Xeon).", "r²SCAN response to a field in VASP, with no result, 2 runs: 54 to 55 s each on 16 vCPUs (Intel Xeon)."]}